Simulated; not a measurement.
{"formula": "ScP2O7", "space_group": "P2_1", "property": "magnetic ground state among collinear orders", "method": {"name": "r²SCAN", "program": "dft", "known_error": "On insulators without a U in our tests, it told rightly whether a magnet has a net moment or is an antiferromagnet in 124 of 135, missed measured ordered moments by 0.4 μB on average, and gave an order to 9 of 22 that really have none. Its competing phases and elements may have used any of our builds. Put on one zero, their energies agreed within 0.13 meV per atom in nine of ten, but about one magnetic run in fifty ended in another state."}, "notes": ["The moments are spins alone, and a site's is that within a sphere whose radius is about 0.4 of its atom's shortest bond.", "A label such as O1 counts that element's sites, in the structure's order.", "By the formula's charges, its anions' p bands have holes, which r²SCAN tends to spread too far. A real crystal would probably trap those, on single anions or between two, and so have a wider gap."], "caution": "Some of these results are doubtful; see the notes after them.", "structure": {"cell": {"a": 5.149, "b": 8.455, "c": 7.113, "beta": 105.36}, "sites": [["Sc", "2a", 0.2061, 0, 0.231], ["P", "2a", 0.262, 0.2606, 0.6169], ["P", "2a", 0.3838, 0.6838, 0.0068], ["O", "2a", -0.0317, 0.8274, 0.3111], ["O", "2a", 0.1631, 0.1606, 0.438], ["O", "2a", 0.1534, 0.5658, 0.9671], ["O", "2a", 0.281, 0.8503, 0.0133], ["O", "2a", 0.4294, 0.1419, 0.7808], ["O", "2a", 0.4492, 0.3935, 0.5932], ["O", "2a", 0.4498, 0.1624, 0.1375]], "relaxed_in": "r²SCAN", "starting_structure": "a calculated one from the Materials Project"}, "values": {"magnetic_order": "ferromagnetic", "kind_of_order_is_decided_in_this_method": false, "net_moment_μB_per_formula_unit": 1.0, "magnetisation_T": 0.078, "site_moments_μB": {"O1": 0.16, "O2": 0.07, "O3": 0.18, "O4": 0.11, "O6": 0.13, "O7": 0.14}, "list_of_orders": [{"order": "parallel spins", "energy_meV_per_magnetic_atom": 0}, {"order": "spins opposed in none of the O1–O3 pairs at 3.61 Å, none at 4.80 Å and all of the O1–O1 pairs at 4.97 Å", "energy_meV_per_magnetic_atom": 0.4}, {"order": "spins opposed in all of the O1–O3 pairs at 3.61 Å, none at 4.80 Å and all of the O1–O1 pairs at 4.97 Å (0.2 μB on only half of the O)", "energy_meV_per_magnetic_atom": 0.7}]}, "ground_state": {"method": "r²SCAN", "program": "dft", "energy_above_hull_meV_per_atom": 125}, "notes_on_the_results": {"notes": ["By their coarse meshes of k-points, the list's energies can be several meV off.", "The crystal's relaxation moved far from the starting structure.", "The magnetic order is undecided, since the lowest states are too close to rank with confidence. One of them has opposed spins and no net moment, and the values are for another.", "This is the lowest state found from 19 collinear starts. The list's distances and energies, per magnetic atom, are from rougher runs with fewer k-points, on the structure relaxed from parallel spins. With the full k-points, and relaxed only where that promised a gain, the best other state lies 0.4 meV per magnetic atom higher. The list leaves out further states, from +0.8 up. The atoms that count as magnetic here are 5/7 of the O."]}}